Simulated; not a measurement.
{"formula": "CsCdAsSe3", "space_group": "P2_1/c", "property": "point defect", "of": {"defect": "V on As's site"}, "method": {"name": "HSE06 supercell at one k-point, with the atoms held where r²SCAN+rVV10 left them after a search in PBEsol, and corrected for its size", "program": "VASP 6.6.1, with our DFT code for the band gap and the permittivities, and pydefect 0.10.1 for the correction", "known_error": "Twelve levels of V to Ni in five semiconductors, none an oxide or halide, lay 0.2 eV too near the valence band on average and up to 0.75."}, "notes": ["Charges from +2 to −4 were calculated, in a supercell of 48 atoms whose images lie 12.5 Å apart. There, at one mean-value k-point, away from Γ, VASP relaxed 41 defect structures with PBEsol, and then, with r²SCAN+rVV10, the best at each charge that the defect held. A relaxation stops, often at its first step in the second functional, once it is predicted to gain under 4 meV more in the first or 8 meV in the second, and that gain is counted. One that runs out of steps may have up to 50 meV left. The size correction (after Kumagai and Oba) uses a static permittivity of 6.5 to 10.5 by axis.", "Only the nearest neighbours are listed, so longer bonds may be left out.", "The remaining notes are on the crystal's structure and ground state.", "The gap in r²SCAN+rVV10 is typically 20 to 30% too narrow, by our tests."], "caution": "Some of these results are doubtful; see the notes after them.", "structure": {"cell": {"a": 10.377, "b": 6.886, "c": 14.674, "beta": 132.18}, "sites": [["Cs", "4e", 0.1169, 0.207, 0.1818], ["Cd", "4e", 0.4818, 0.1714, 0.1425], ["As", "4e", 0.4027, 0.6441, 0.0321], ["Se", "4e", 0.2085, 0.1148, 0.4719], ["Se", "4e", 0.2535, 0.6848, 0.3446], ["Se", "4e", 0.3387, 0.6533, 0.6341]], "relaxed_in": "r²SCAN+rVV10", "starting_structure": "a measured one from the Crystallography Open Database"}, "values": {"host_band_gap_eV": 2.83, "stable_charges": null, "transition_levels": [{"charges": "+2/+1", "above_valence_band_eV": 0.15, "below_conduction_band_eV": 2.68}, {"charges": "+1/0", "above_valence_band_eV": null, "below_conduction_band_eV": null}, {"charges": "0/-1", "above_valence_band_eV": null, "below_conduction_band_eV": null}, {"charges": "-1/-2", "above_valence_band_eV": 2.19, "below_conduction_band_eV": 0.64}, {"charges": "-2/-3", "above_valence_band_eV": 2.52, "below_conduction_band_eV": 0.31}]}, "ground_state": {"method": "r²SCAN+rVV10", "program": "our DFT code", "energy_above_hull_meV_per_atom": 0, "magnetic_order": "none"}, "notes_on_the_results": {"notes": ["VASP then ran HSE06 on seven of the defect's structures and on the perfect cell, with the atoms held. Those are the states that were stable in r²SCAN or might become so, with any other spin that lay lowest in PBEsol but that neither of the two could hold, and the hybrid hasn't tested any other charge. The valence-band top is the perfect cell's highest level, moved by r²SCAN's step from its k-point to the true top, and the gap of 2.8 eV is HSE06's by our DFT code.", "The study in r²SCAN has these doubts. At a charge of 0 the search missed a lower structure, that of the next charge, so its energy and levels aren't settled. That charge may be the lowest in mid-gap, so the energy there isn't settled. The hybrid ran only on its structures, so a level beside a charge of 0 isn't settled here either.", "As the Fermi level rises through the gap, the defect's charge seems to go from +2 to +1, then 0, then −1, then −2, then −3. (+2/+1) lies 0.15 eV above the valence-band top and 2.68 eV below the conduction-band bottom. (+1/0) isn't settled, and came out 1.25 eV above the valence-band top and 1.58 eV below the conduction-band bottom. (0/−1) isn't settled, and came out 1.81 eV above the valence-band top and 1.02 eV below the conduction-band bottom. (−1/−2) lies 2.19 eV above the valence-band top and 0.64 eV below the conduction-band bottom. (−2/−3) lies 2.52 eV above the valence-band top and 0.31 eV below the conduction-band bottom.", "Counting from the valence-band top, the study from r²SCAN+rVV10's energies, in the same gap, has (+2/+1) at 0.48 eV; (+1/0) at 1.41 eV; (0/−1) at 1.70 eV; (−1/−2) at 2.09 eV; (−2/−3) at 2.40 eV. Not all of that study's levels are settled.", "At a charge of +2, it has 4 Se at 2.25 to 2.37 Å, where As had 3 Se at 2.37 to 2.44 Å, and lies 0.5 Å off the site, and one Se atom has moved 1.7 Å towards the defect's site. At a charge of +1, with one unpaired electron and 82% of the atoms' spin on one V, it has 4 Se at 2.30 to 2.47 Å, where As had 3 Se at 2.37 to 2.44 Å, and lies 0.4 Å off the site, and one Se atom has moved 1.6 Å towards the defect's site. At a charge of 0, with two unpaired electrons and 91% of the atoms' spin on one V, it has 3 Se at 2.36 to 2.39 Å and 1 As at 2.77 Å, where As had 3 Se at 2.37 to 2.44 Å, and lies 0.5 Å off the site, and one Se atom has moved 0.7 Å towards the defect's site. At a charge of −1, with three unpaired electrons and 85% of the atoms' spin on one V, it has 3 Se at 2.41 to 2.45 Å and 1 As at 2.80 Å, where As had 3 Se at 2.37 to 2.44 Å, and lies 0.4 Å off the site. At a charge of −2, with two unpaired electrons and 91% of the atoms' spin on one V, it has 3 Se at 2.41 to 2.45 Å and 1 As at 2.52 Å, where As had 3 Se at 2.37 to 2.44 Å, and lies 0.3 Å off the site, and one As atom has moved 1.0 Å towards the defect's site.", "Where V has a partly filled d or f shell, its levels are less sure, since its structures and spins come from semilocal functionals, and a hybrid too can misplace such a shell. That near the valence-band top, and at so high a charge, (+2/+1) may not lie in the gap at all, given the error of the correction for the cell's size.", "In r²SCAN another spin lay about as low at a charge of −1 and −3. The hybrid may not have been run with that spin, so such a charge may be more stable than it seems here.", "In the study in r²SCAN, the last electron at a charge of −2 and −3 is bound hardly more deeply, if at all, than one that traps itself in the perfect crystal, which gains 0.68 eV with its self-interaction avoided. So it may belong or pass to the host, and those charges may not be stable. HSE06 often makes so wide a gap too narrow, by a few tenths of an eV or, in the widest, by over 2 eV, so levels may lie further from one edge or both than is given, and one just inside the true gap may be missed."]}, "run_times": {"this_property": ["Our DFT code, r²SCAN single point (24 atoms, 18 k-points): 27 s on 4 vCPUs (AMD EPYC).", "Our DFT code, r²SCAN single point (24 atoms, 54 k-points): 19 s on 16 vCPUs (AMD EPYC).", "Our DFT code, r²SCAN single point with band energies, 4 runs (24 atoms): from 15 s (45 k-points, bands at 4 k-points) to 35 s (18 k-points, bands at 58 k-points) on 16 vCPUs, summing to 1.7 min.", "Our DFT code, HSE06 single point with band energies (24 atoms, 18 k-points, bands at 3 k-points): 6.3 min on 32 vCPUs (Intel Xeon).", "Our DFT code, r²SCAN DFPT Γ-point phonons, permittivity and Born charges with their ground state (24 atoms, 24 k-points, further k-points of its own for the field's response): 8.0 min on 16 vCPUs (Intel Xeon).", "pydefect, finite-size charge corrections, 49 runs: 1 to 5 s each on 4 vCPUs, summing to 1.9 min.", "Its runs, timed or not, include those on the perfect crystal, and the semilocal search for the defect's structures."]}}